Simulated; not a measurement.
{"formula": "Zr2TiRu3", "space_group": "P4/mmm", "property": "electric field gradients and quadrupole couplings", "method": {"name": "r²SCAN", "program": "dft", "known_error": "In our tests on 74 crystals, 83 quadrupole couplings of various elements lay typically 10% from the measured ones, and within 25% four times in five, though small ones can be far off."}, "notes": ["The gradients are for atoms at rest. Vzz is the tensor's principal value of largest size. A coupling is the size of eQVzz/h, for the isotope's tabulated quadrupole moment Q (Stone, IAEA, INDC(NDS)-0833, 2021). A site's number counts its element's sites in the structure's order."], "caution": "Some of these results are doubtful; see the notes after them.", "values": {"sites": {"Zr": {"Vzz_1e21_V_per_m2": -0.12, "asymmetry": 0.0, "isotope": "91Zr", "quadrupole_coupling_size_MHz": 0.516, "highest_NQR_line_MHz": 0.155}, "Ti": {"Vzz_1e21_V_per_m2": -0.68, "asymmetry": 0.0, "Vzz_axis": "along c", "isotope": "49Ti", "quadrupole_coupling_size_MHz": 4.07, "highest_NQR_line_MHz": 0.873}, "Ru1": {"Vzz_1e21_V_per_m2": 2.67, "asymmetry": 0.0, "isotope": "101Ru", "quadrupole_coupling_size_MHz": 29.7, "highest_NQR_line_MHz": 8.91}, "Ru2": {"Vzz_1e21_V_per_m2": -1.07, "asymmetry": 0.0, "isotope": "101Ru", "quadrupole_coupling_size_MHz": 12.0, "highest_NQR_line_MHz": 3.59}}}, "structure": {"cell": {"a": 3.196, "c": 9.605}, "sites": [["Zr", "2g", 0, 0, 0.3282], ["Ti", "1a", 0, 0, 0], ["Ru", "1d", 0.5, 0.5, 0.5], ["Ru", "2h", 0.5, 0.5, 0.1554]], "relaxed_in": "r²SCAN", "starting_structure": "a calculated one from the Alexandria database"}, "ground_state": {"method": "r²SCAN", "program": "dft", "energy_above_hull_meV_per_atom": 37, "magnetic_order": "none"}, "notes_on_the_results": {"notes": ["At Zr, Ru1 and Ru2, a coarser mesh of k-points may change the gradient by up to a quarter, or by 0.04 × 10²¹ V/m² where it is small."]}, "run_times": {"this_property": ["r²SCAN single point with electric field gradients (6 atoms, 3,888 k-points): 14 s on 16 vCPUs (AMD EPYC).", "r²SCAN single point with electric field gradients (6 atoms, 1,960 k-points): 23 s on 4 vCPUs (AMD EPYC).", "Together these used 5.3 vCPU-minutes."]}}